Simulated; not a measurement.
{"formula": "CaSn4Se5", "space_group": "Immm", "property": "barrier to an ion's migration", "of": {"ion": "Ca", "charge": 2, "mechanism": "interstitial", "path": "the easiest"}, "method": {"name": "a search for hops in the learned potential PET-MAD, which gave no path to be calculated in r²SCAN+rVV10", "program": "UPET 0.3.1 and ASE 3.30", "known_error": "For insulators' own interstitials we have compared only four barriers with measurements, and plain r²SCAN was 0.2 to 0.4 eV too low for F in three fluorites, and 0.06 for Ag in AgBr."}, "notes": ["The search ran in the learned potential PET-MAD, in a supercell of 80 atoms that repeats every 10.4 Å, with the crystal's lattice held. The interstitial and its saddles were then relaxed again in a cell of 320 atoms (20.7 Å), whose energies are given. The potential has no notion of charge.", "Within one search, any second potential only recalculates the energies, with no atom moved, and its figures aren't given here.", "The values leave out spin–orbit coupling.", "The remaining notes are on the crystal's structure and ground state.", "The ground state's two gaps alone don't show whether spin–orbit coupling has inverted the bands."], "caution": "Some of these results are doubtful; see the notes after them.", "structure": {"cell": {"a": 4.233, "b": 5.978, "c": 21.229}, "sites": [["Ca", "2a", 0, 0, 0], ["Sn", "4i", 0, 0, 0.2007], ["Sn", "4i", 0, 0, 0.4007], ["Se", "2d", 0.5, 0, 0.5], ["Se", "4j", 0.5, 0, 0.0977], ["Se", "4j", 0.5, 0, 0.2997]], "relaxed_in": "r²SCAN+rVV10", "starting_structure": "a calculated one from the Alexandria database"}, "values": {"barrier_eV": null}, "ground_state": {"method": "r²SCAN+rVV10", "program": "dft", "energy_above_hull_meV_per_atom": 51, "magnetic_order": "none"}, "notes_on_the_results": {"notes": ["No barrier is given, since in the learned potential PET-MAD the extra Ca takes a site of Sn and pushes that atom out, which would then move on in its place.", "In PET-MAD the perfect supercell is slightly unstable: relaxed from small random shifts, its atoms end up to 0.17 Å from their sites, and its energy falls by 1.2 meV per atom, or 0.09 eV in all. The hops are those of the distorted supercell, with one of each kind standing for the rest.", "The interstitial can rest in several forms. The lowest turned up only along one of the paths, and is at (0.00, 0.04, 0.19), with 6 Se at 2.92 to 3.01 Å and 2 Sn at 3.50 to 4.09 Å (1 atom of Sn has moved 3.2 Å). Form A, which is 0.09 eV higher, is at (0.50, 0.22, 0.20), with 4 Se at 2.84 Å and 4 Sn at 3.04 to 3.20 Å. Form B, which is 0.44 eV higher, is at (0.00, 0.26, 0.11), with 4 Se at 2.77 to 2.84 Å and 3 Sn at 2.99 to 3.05 Å.", "Energies are counted from the interstitial's lowest form. The interstitial's lowest hops are one from form A to form A, of 3.30 Å along b, with its saddle at 0.30 eV (0.89 in the smaller cell); one from form A to form A, of 2.68 Å along b, at 0.37 eV (1.00 in the smaller cell); one from form B to form B, in which 2 atoms move together, by 2.85 and 2.85 Å, at 1.05 eV (1.33 in the smaller cell); another from form B to form B, in which 2 atoms move together, by 2.85 and 2.85 Å, at 1.35 eV; one from form B to form B, in which 2 atoms move together, by 5.00 and 2.85 Å, at 1.43 eV. Of 24 candidate hops, 13 were followed to a saddle, and 4 of those proved to be several hops in a row.", "As the potential relaxes them, without DFT, the hops that it followed to a saddle cross the crystal along b at 0.37 eV, which fails a check and may be far off. That figure doesn't count as a value. Halfway along, and roughly relaxed by the potential in the smaller cell, 2 hops whose saddles weren't reached lie at 0.87 eV and 1.66 eV. The search broke down there, so that is no result. Every barrier, place, length and energy here, but the perfect crystal's, comes from structures that the learned potential relaxed and DFT didn't.", "The remaining notes are on the crystal's structure and ground state.", "In r²SCAN+rVV10, a gap as narrow as this crystal's is often half the real one, or less."]}, "run_times": {"this_property": ["The learned potential PET-MAD, relaxations and nudged elastic bands for an interstitial's hops (81 atoms, at least 13 paths, minima and saddles relaxed again with 321 atoms): 77 min on 16 vCPUs (AMD EPYC)."]}}